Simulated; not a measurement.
{"formula": "Tl3CuNb2Se12", "space_group": "P2_1/c", "property": "relaxed structure and ground state", "method": {"name": "PBE", "program": "dft", "in_general": "The crystal is relaxed with density functional theory in a plane-wave PAW code, using PBE, a GGA functional, with spin. DFT starts from a learned potential's guess (PET-MAD or PET-OMat) where that lies near the starting structure, and from the starting structure too where the guess goes far. A few collinear magnetic orders are tried wherever a moment survives, and the relaxation keeps the starting symmetry unless such an order lowers it. All this is at 0 K, for perfectly ordered crystals, without zero-point energy, spin–orbit coupling, a Hubbard U or long-range dispersion forces.", "caveats": ["Spin–orbit coupling, which is left out, may narrow this gap. In our tests on 202 insulators with thallium, pooled over methods from PBE and r²SCAN to hybrids and G₀W₀, it took 0.15 eV off the gap in the median, and up to 1.0."]}, "structure": {"cell": {"a": 9.937, "b": 13.954, "c": 17.382, "beta": 119.08}, "sites": [["Tl", "4e", 0.0981, 0.1002, 0.2372], ["Tl", "4e", 0.2105, 0.5877, 1.0118], ["Tl", "4e", 0.3318, 0.1228, 0.8653], ["Cu", "4e", 0.1059, 0.1981, 0.4275], ["Nb", "4e", 0.2153, 0.7307, 0.2208], ["Nb", "4e", 0.4077, 0.2247, 0.5837], ["Se", "4e", 0.008, 0.6378, 0.6334], ["Se", "4e", 0.0091, 0.1089, 0.0136], ["Se", "4e", 0.0763, 0.7041, 0.8028], ["Se", "4e", 0.0814, 0.5772, 0.1559], ["Se", "4e", 0.136, 0.2383, 0.5739], ["Se", "4e", 0.3289, 0.7195, 0.6217], ["Se", "4e", 0.3497, 0.6688, 0.3908], ["Se", "4e", 0.3703, 0.6055, 0.8252], ["Se", "4e", 0.3521, 0.1677, 0.437], ["Se", "4e", 0.4027, 0.0908, 0.0675], ["Se", "4e", 0.3862, 0.0755, 0.6682], ["Se", "4e", 0.4874, 0.6809, 0.2474]], "relaxed_in": "PBE", "starting_structure": "a measured one from the Crystallography Open Database", "before_relaxation": {"space_group": "P2_1/c", "cell": {"a": 9.575, "b": 13.172, "c": 16.83, "beta": 117.73}, "sites": [["Tl", "4e", 0.1076, 0.0904, 0.2336], ["Tl", "4e", 0.2391, 0.5797, 0.9969], ["Tl", "4e", 0.3253, 0.1179, 0.85], ["Cu", "4e", 0.1068, 0.1846, 0.4272], ["Nb", "4e", 0.2169, 0.7251, 0.2229], ["Nb", "4e", 0.4102, 0.222, 0.5837], ["Se", "4e", 0.0029, 0.6411, 0.6298], ["Se", "4e", 0.0041, 0.1147, 0.0177], ["Se", "4e", 0.0619, 0.7072, 0.8011], ["Se", "4e", 0.0881, 0.562, 0.1612], ["Se", "4e", 0.1307, 0.2258, 0.575], ["Se", "4e", 0.3333, 0.7203, 0.6204], ["Se", "4e", 0.3531, 0.6585, 0.3968], ["Se", "4e", 0.3597, 0.6012, 0.8231], ["Se", "4e", 0.3629, 0.1553, 0.4382], ["Se", "4e", 0.3916, 0.0844, 0.0617], ["Se", "4e", 0.3942, 0.0644, 0.6711], ["Se", "4e", 0.4973, 0.6792, 0.247]]}}, "values": {"volume_Å3_per_atom": 29.25, "density_g_per_cm3": 5.71, "formation_energy_eV_per_atom": -0.47, "band_gap_eV": 1.0, "least_direct_gap_eV": 1.03, "magnetic_order": "none"}, "measured": ["Measured at 175 K: a = 9.575 Å, b = 13.172 Å, c = 16.830 Å and β = 117.73° (McGuire et al., Chemistry of Materials, 2005; COD 4000525). The relaxed volume is 12.1% larger. In the measured cell, the relaxed fractional coordinates put the farthest atom 0.46 Å from its measured place."], "notes_on_the_results": {"notes": ["Relaxed Tl₃CuNb₂Se₁₂: space group P2_1/c, 72 atoms in the primitive cell, 29.25 Å³ per atom, 5.71 g/cm³", "Neighbours: Tl1 has 7 Se at 3.13 to 3.78 Å and 1 Cu at 3.54 Å [1 more Se at 4.01 Å]. Tl2 has 6 Se at 3.18 to 3.74 Å [1 more Se at 3.88 Å]. Tl3 has 8 Se at 3.15 to 3.92 Å [1 more Se at 4.09 Å]. Cu has 4 Se (2 at 2.41, 1 at 2.48 and 1 at 2.55 Å) and 2 Nb at 2.93 and 3.01 Å [CuSe₄ tetrahedron, angles 92 to 117°]. Nb1 and Nb2 have 7 Se at 2.46 to 2.91 Å and 1 Cu at 2.93 to 3.01 Å [distorted NbSe₇ pentagonal bipyramid]. Se1 has 2 Se at 2.51 and 2.84 Å, 1 Cu at 2.55 Å, 1 Nb at 2.62 Å and 2 Tl at 3.39 and 3.68 Å. Se2 has 3 Se (1 at 2.44, 1 at 2.51 and 1 at 3.07 Å, the nearest two 94° apart) and 1 Tl at 3.54 Å. Se3 has 1 Nb at 2.59 Å, 3 Se (1 at 2.84, 1 at 2.97 and 1 at 3.08 Å) and 2 Tl at 3.13 and 3.59 Å. Se4 has 1 Cu at 2.41 Å, 1 Nb at 2.48 Å (Cu–Se–Nb 76°) and 3 Tl (1 at 3.16, 1 at 3.33 and 1 at 3.74 Å). Se5 has 1 Se at 2.44 Å, 1 Cu at 2.48 Å, 1 Nb at 2.63 Å and 2 Tl at 3.67 and 3.78 Å. Se6 has 1 Se at 2.42 Å, 1 Nb at 2.57 Å (Se–Se–Nb 63°) and 2 Tl at 3.18 and 3.54 Å. Se7 has 2 Se at 2.46 and 2.97 Å and 2 Nb at 2.68 and 2.73 Å. Se8 has 2 Se at 2.40 and 3.08 Å, 2 Nb at 2.60 and 2.86 Å and 1 Tl at 3.72 Å. Se9 has 1 Cu at 2.41 Å, 1 Nb at 2.46 Å (Cu–Se–Nb 74°) and 2 Tl at 3.15 and 3.29 Å. Se10 has 1 Se at 2.46 Å, 1 Nb at 2.59 Å (Se–Se–Nb 64°) and 2 Tl at 3.26 and 3.77 Å. Se11 has 1 Se at 2.40 Å, 1 Nb at 2.62 Å (Se–Se–Nb 62°) and 1 Tl at 3.32 Å. Se12 has 1 Se at 2.42 Å and 2 Nb at 2.61 and 2.91 Å. The shortest Nb–Nb distance is 3.69 Å and Tl–Nb 3.97 Å.", "DFT ends in this structure both from the starting structure and from a learned potential's guess.", "Formation energy: −0.470 eV per atom, from hcp Tl (space group P6_3/mmc), fcc Cu (space group Fm-3m), bcc Nb (space group Im-3m) and trigonal Se (space group P3_121).", "Magnetism: no moments survive from a start with parallel spins.", "Band gap (PBE): 1.00 eV, indirect, from the zone-boundary point k = (0.5, 0, 0) to Γ. The least direct gap is 1.03 eV, at Γ. Spin–orbit coupling, which is left out, may narrow this gap. In our tests on 202 insulators with thallium, pooled over methods from PBE and r²SCAN to hybrids and G₀W₀, it took 0.15 eV off the gap in the median, and up to 1.0. Here k is in the reciprocal axes of the conventional cell."]}, "run_times": {"this_calculation": ["The learned potential PET-MAD, first guess at the structure, which DFT may not use (72 atoms): 20 s on 4 vCPUs (Intel Xeon).", "PBE single point, 2 runs (72 atoms, 6 k-points, spin-polarised): 61 to 80 s each on 16 vCPUs.", "PBE relaxation, 3 runs (72 atoms): from 2.5 min (24 k-points, 2 steps) to 4.3 min (6 k-points, 16 steps) on 16 vCPUs, summing to 9.7 min.", "PBE single point with band energies, 2 runs (72 atoms, 6 k-points): 82 s (bands at 21 k-points) and 3.0 min (bands at 25 k-points) on 16 vCPUs.", "Together these used 4.4 vCPU-hours."]}}